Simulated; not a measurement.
{"formula": "TaVMn4", "space_group": "F-43m", "property": "altermagnetism and spin splitting", "method": {"name": "r²SCAN", "program": "dft", "known_error": "Its classing of a given order agreed with a second analysis for all 137 antiferromagnets in our tests, so it is as sure as the calculated order and structure."}, "notes": ["The values leave out spin–orbit coupling.", "The remaining notes are on the crystal's structure and ground state.", "r²SCAN can give a metal moments that are too large, or that the real one lacks, and can choose the wrong order."], "caution": "The crystal's structure or ground state is in some doubt; see the notes after the results.", "values": {"is_altermagnet": false, "largest_spin_moment_within_a_sphere_μB": 2.48}, "structure": {"cell": {"a": 6.872}, "sites": [["Ta", "4a", 0, 0, 0], ["V", "4c", 0.25, 0.25, 0.25], ["Mn", "16e", 0.624, 0.624, 0.624]], "relaxed_in": "r²SCAN", "starting_structure": "a calculated one from the Alexandria database"}, "ground_state": {"method": "r²SCAN", "program": "dft", "energy_above_hull_meV_per_atom": 148, "magnetic_order": "antiferromagnetic"}, "notes_on_the_results": {"notes": ["In the calculated order, spins are opposed in 2/3 of the Mn–Mn pairs at 2.41 Å and in none at 2.45 Å. The real crystal's pattern can be another.", "It isn't an altermagnet, since a translation takes one spin's atoms to the other's, which makes the two spins' bands the same at every k-point. None of the orders that were searched is one.", "The remaining notes are on the crystal's structure and ground state.", "In its magnetic order, a distortion strains the crystal by up to 0.3% and shifts atoms by up to 0.04 Å, which is averaged out in the structure that is given."]}}